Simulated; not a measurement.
{"material": "amorphous SiO₂/largely crystalline HfO₂ with an oxide layer of 50% Nb and 50% W", "family": "dipole layers between amorphous silica and largely crystalline hafnia", "design": {"dopant": "W", "codopant": "Nb", "share": 50}, "added_cations_1e14_per_cm2": {"Nb": 3.63, "W": 3.63}, "method": "Learned potentials made this structure. NEP89 quenched the two films, and PET-MAD relaxed them, and then, with every mass set to 25 u, melted the middle of the stack at 5000 K, held it at 3200 K for 4.5 ps, cooled it to 1400 K in 9 ps and then to 100 K, and relaxed it. r²SCAN at 500 eV (PAW, Γ point, dipole correction) then relaxed it for up to 12 steps, towards 0.12 eV/Å. Atoms tagged 0 stayed where the potentials put them, and those tagged 2 moved as one body. The undoped stacks' and crystalline oxides' values were calculated beforehand in the DFT code, with the same PAW files. A threshold shift is the vacuum step of a blank, which is the same stack with a layer of HfO₂, less this stack's.", "check_against_measurements": "This method missed its check: for six elements, differences between mean shifts were 0.32 V off, where 0.25 was allowed and predicting no change gives 0.44. That supports a large change's direction, and not its size. The other quantities are unchecked. No measured shift was compared for Nb. No measured shift was compared for W.", "limits": "There is no silicon channel, gate metal or fixed charge, and the layer was put at the interface by hand. The potentials have no explicit long-range electrostatics. PET-MAD's energies favour large dipoles more than r²SCAN's do, so it probably exaggerates differences between layers. The slab's free faces can set its gap. The melt's height is fixed by an assumed volume for each oxide, which the added thickness mostly repeats.", "note": "This is one small glass. Its step scatters from glass to glass by 0.6 to 1.2 V, depending on the layer, so only the mean of many is a prediction. A state's shares are as the DFT code divides it among the atoms, and another division would give other shares.", "zero_of_the_shifts": "The blank only adds HfO₂ to HfO₂, which should shift nothing, yet its vacuum step lies 0.26 ± 0.05 V from that of the stack with no layer, for an unknown cause. So the zero of these shifts is unsure by about that much, and those from the blank were mostly more negative than the measured ones. This layer's mean shift is negative from the blank and positive from the stack with no layer, so the calculation doesn't show which way it moves a threshold.", "threshold_shift_of_all_cells_V": {"mean": -0.251, "standard_error": 0.067, "cells": 125, "mean_from_the_stack_with_no_layer": 0.015}, "r2SCAN": {"vacuum_step_hafnia_less_silica_eV": -1.429, "slab_gap_eV": 3.234, "highest_filled_state_shares": {"Si": 0.0, "O": 0.94, "Hf": 0.06, "Nb": 0.0, "W": 0.0}, "lowest_empty_state_shares": {"Si": 0.0, "O": 0.37, "Hf": 0.04, "Nb": 0.21, "W": 0.38}, "threshold_shift_V": -0.437, "largest_force_left_eV_per_angstrom": 0.105, "dopants": {"Nb": {"effective_coordination_number": 4.64, "oxygen_bond_angstrom": 1.909, "share_of_its_oxygens_on_Si": 0.24, "share_of_its_oxygens_on_Hf": 0.24}, "W": {"effective_coordination_number": 4.21, "oxygen_bond_angstrom": 1.814, "share_of_its_oxygens_on_Si": 0.17, "share_of_its_oxygens_on_Hf": 0.39}}, "Si_O_Si_bridges": 43, "oxygens_on_one_Si": 11, "O_O_bonds": 0}, "structure_from_the_learned_potentials": {"cell_angstrom": [10.5, 10.5, 30.0], "elements": "Si O O O O Si O Si O O O O O O O O Si O O O O Si Si O Si Si Si Si O O O O O O O O O Si O O O Si Si O O O Si O Si Si Si Si O O Si O O O O O O O Si Si O O Si Si O Si O O O O O O O Hf O O O O O O Hf Hf Hf Hf Hf Hf Hf O O Hf Hf Hf Hf Hf Hf Hf Hf Hf Hf O O O O O Hf O O O Hf O O Hf O O O O O O O O O O O O O Hf O O Hf O O O O O Hf O O O O O Nb O O O W O Nb O O W O Nb O O O O O O W O Nb W O O O O O O O O", "tags": "000001100110010111111111100010001000000110111110011101001001010011111110221112121112121112222121111112212212211121221112221222122211222211122112111111111111111111111111111111", "positions_angstrom": [[9.438, 1.567, 7.228], [3.667, 6.087, 7.388], [10.252, 8.343, 5.608], [7.912, 2.169, 7.381], [0.241, 3.894, 8.509], [0.482, 8.508, 11.948], [9.15, 1.056, 16.084], [0.986, 3.529, 7.136], [6.335, 0.138, 7.142], [6.857, 4.785, 10.498], [4.371, 10.18, 10.479], [3.45, 8.221, 8.911], [4.907, 9.695, 5.251], [0.556, 2.495, 10.992], [9.073, 8.654, 8.107], [0.549, 4.414, 12.836], [1.186, 5.695, 12.064], [6.638, 0.593, 11.381], [1.156, 5.601, 10.422], [2.075, 8.68, 11.522], [7.207, 6.072, 15.14], [6.479, 6.375, 10.478], [7.962, 1.188, 12.073], [0.45, 7.015, 12.629], [10.337, 5.09, 9.587], [6.342, 1.71, 7.498], [2.511, 9.424, 8.321], [1.383, 8.343, 5.811], [0.066, 9.627, 13.03], [2.467, 2.821, 7.258], [5.47, 8.047, 7.191], [5.261, 2.635, 6.682], [7.87, 2.844, 12.188], [9.355, 0.16, 6.447], [1.267, 4.969, 6.462], [10.402, 2.577, 6.372], [9.43, 6.233, 8.848], [3.481, 10.419, 5.662], [10.253, 1.352, 8.622], [1.95, 10.288, 9.543], [5.323, 6.475, 9.367], [2.72, 5.62, 6.141], [3.609, 1.73, 12.512], [8.554, 2.772, 9.776], [5.827, 1.646, 9.062], [6.025, 6.712, 11.995], [0.935, 2.873, 12.544], [7.583, 8.795, 5.862], [6.082, 9.27, 6.327], [5.367, 0.993, 10.465], [2.788, 10.004, 10.92], [9.079, 7.724, 9.433], [2.229, 6.995, 5.377], [9.2, 0.714, 11.107], [9.071, 9.065, 6.518], [2.196, 9.582, 5.092], [5.123, 3.963, 13.102], [1.453, 8.596, 7.417], [3.56, 4.339, 5.474], [7.617, 7.473, 10.096], [3.37, 10.364, 7.303], [10.076, 8.346, 10.569], [4.518, 7.212, 8.2], [3.714, 2.834, 6.161], [8.26, 0.603, 13.557], [9.384, 4.783, 10.895], [5.477, 7.382, 19.567], [8.076, 3.829, 10.9], [2.51, 0.634, 12.032], [9.844, 1.813, 10.108], [4.521, 2.14, 11.246], [3.457, 1.497, 5.232], [0.251, 9.857, 22.881], [3.755, 2.083, 23.089], [9.54, 5.718, 20.349], [9.301, 0.07, 20.236], [6.781, 0.967, 20.711], [7.254, 0.61, 24.47], [7.438, 4.441, 20.087], [7.249, 9.856, 22.883], [4.926, 3.286, 21.139], [5.647, 6.13, 20.82], [1.888, 2.844, 21.274], [5.501, 7.017, 24.901], [6.453, 2.688, 19.935], [3.753, 0.609, 24.469], [7.519, 9.646, 20.592], [3.67, 9.284, 20.628], [7.695, 6.19, 21.092], [2.002, 8.448, 23.366], [9.002, 3.201, 23.385], [9.0, 4.575, 24.855], [2.003, 1.76, 24.905], [8.984, 0.765, 18.089], [5.502, 8.447, 23.365], [0.219, 1.373, 20.883], [0.459, 7.182, 20.724], [5.3, 0.197, 18.143], [3.7, 5.392, 20.922], [3.817, 3.94, 17.281], [3.261, 2.289, 19.956], [7.251, 5.867, 24.48], [3.751, 5.868, 24.48], [5.513, 8.769, 21.323], [9.001, 7.016, 24.901], [5.5, 9.822, 24.832], [5.06, 8.891, 18.907], [2.0, 4.575, 24.854], [5.503, 3.199, 23.386], [5.847, 8.562, 15.395], [0.379, 4.646, 18.138], [4.663, 6.312, 14.387], [0.251, 5.866, 24.479], [3.496, 4.325, 19.26], [3.75, 4.607, 22.9], [0.253, 0.61, 24.469], [2.792, 5.71, 17.082], [7.988, 2.466, 18.529], [7.278, 10.238, 18.452], [0.251, 4.608, 22.899], [5.502, 4.575, 24.854], [7.252, 4.609, 22.899], [4.447, 1.091, 13.724], [0.252, 2.086, 23.09], [9.005, 9.82, 24.834], [2.001, 7.016, 24.899], [2.558, 2.361, 17.897], [3.752, 7.331, 23.084], [0.251, 7.33, 23.082], [9.002, 8.446, 23.366], [8.252, 4.924, 17.608], [5.106, 2.358, 18.437], [2.004, 3.199, 23.386], [9.003, 1.759, 24.907], [7.252, 7.33, 23.083], [7.254, 2.085, 23.091], [5.258, 0.514, 16.184], [9.771, 9.147, 15.47], [9.323, 3.869, 19.308], [5.505, 1.76, 24.908], [2.003, 9.822, 24.834], [3.208, 9.346, 14.994], [1.873, 0.658, 19.871], [3.747, 9.856, 22.881], [6.188, 7.54, 13.711], [8.039, 7.898, 13.701], [1.869, 8.619, 21.274], [1.306, 0.803, 15.896], [1.671, 0.64, 17.622], [5.699, 6.496, 18.132], [9.928, 0.405, 14.493], [2.582, 2.963, 12.849], [10.482, 6.449, 15.814], [6.882, 5.753, 16.932], [9.358, 2.902, 21.14], [1.033, 6.14, 17.407], [0.222, 1.904, 13.603], [2.76, 5.658, 12.518], [3.126, 10.142, 17.678], [1.819, 5.88, 21.14], [5.686, 4.395, 16.65], [8.034, 7.492, 16.992], [4.756, 9.974, 14.734], [7.147, 7.68, 19.781], [8.955, 7.535, 15.41], [3.842, 4.832, 13.8], [5.334, 9.106, 13.079], [3.303, 3.909, 15.27], [8.994, 8.084, 21.332], [0.81, 7.399, 18.742], [3.801, 7.253, 19.947], [4.336, 0.576, 20.005], [0.222, 10.122, 17.967], [10.466, 2.085, 18.909]]}, "structure_after_r2SCAN": {"cell_angstrom": [10.5, 10.5, 30.0], "elements": "Si O O O O Si O Si O O O O O O O O Si O O O O Si Si O Si Si Si Si O O O O O O O O O Si O O O Si Si O O O Si O Si Si Si Si O O Si O O O O O O O Si Si O O Si Si O Si O O O O O O O Hf O O O O O O Hf Hf Hf Hf Hf Hf Hf O O Hf Hf Hf Hf Hf Hf Hf Hf Hf Hf O O O O O Hf O O O Hf O O Hf O O O O O O O O O O O O O Hf O O Hf O O O O O Hf O O O O O Nb O O O W O Nb O O W O Nb O O O O O O W O Nb W O O O O O O O O", "tags": "000001100110010111111111100010001000000110111110011101001001010011111110221112121112121112222121111112212212211121221112221222122211222211122112111111111111111111111111111111", "positions_angstrom": [[9.438, 1.567, 7.228], [3.667, 6.087, 7.388], [10.252, 8.343, 5.608], [7.912, 2.169, 7.381], [0.241, 3.894, 8.509], [0.462, 8.526, 11.933], [9.038, 1.059, 16.029], [0.986, 3.529, 7.136], [6.335, 0.138, 7.142], [6.859, 4.809, 10.508], [4.347, 10.192, 10.466], [3.45, 8.221, 8.911], [4.907, 9.695, 5.251], [0.523, 2.508, 10.978], [9.073, 8.654, 8.107], [0.522, 4.443, 12.82], [1.162, 5.722, 12.048], [6.586, 0.635, 11.392], [1.147, 5.619, 10.409], [2.056, 8.686, 11.511], [7.152, 6.133, 15.078], [6.467, 6.39, 10.476], [7.931, 1.203, 12.061], [0.419, 7.035, 12.615], [10.337, 5.093, 9.579], [6.342, 1.71, 7.498], [2.511, 9.424, 8.321], [1.383, 8.343, 5.811], [0.038, 9.655, 12.998], [2.467, 2.821, 7.258], [5.47, 8.047, 7.191], [5.261, 2.635, 6.682], [7.869, 2.856, 12.174], [9.355, 0.16, 6.447], [1.267, 4.969, 6.462], [10.402, 2.577, 6.372], [9.43, 6.233, 8.848], [3.481, 10.419, 5.662], [10.253, 1.352, 8.622], [1.93, 10.289, 9.529], [5.322, 6.473, 9.358], [2.72, 5.62, 6.141], [3.557, 1.759, 12.438], [8.54, 2.792, 9.758], [5.831, 1.651, 9.053], [5.967, 6.736, 11.974], [0.891, 2.9, 12.525], [7.583, 8.795, 5.862], [6.082, 9.27, 6.327], [5.335, 1.01, 10.443], [2.766, 10.008, 10.905], [9.072, 7.724, 9.429], [2.229, 6.995, 5.377], [9.153, 0.722, 11.08], [9.071, 9.065, 6.518], [2.196, 9.582, 5.092], [5.095, 3.973, 12.985], [1.453, 8.596, 7.417], [3.56, 4.339, 5.474], [7.611, 7.479, 10.097], [3.37, 10.364, 7.303], [10.063, 8.36, 10.555], [4.518, 7.212, 8.2], [3.714, 2.834, 6.161], [8.223, 0.604, 13.534], [9.386, 4.784, 10.886], [5.339, 7.483, 19.495], [8.072, 3.843, 10.892], [2.463, 0.649, 11.996], [9.818, 1.82, 10.098], [4.451, 2.166, 11.162], [3.457, 1.497, 5.232], [0.107, 9.953, 22.761], [3.612, 2.179, 22.969], [9.413, 5.788, 20.255], [9.159, 0.15, 20.17], [6.665, 1.057, 20.596], [7.11, 0.707, 24.349], [7.32, 4.516, 20.005], [7.106, 9.952, 22.762], [4.804, 3.358, 21.025], [5.507, 6.219, 20.732], [1.754, 2.927, 21.166], [5.358, 7.113, 24.78], [6.351, 2.773, 19.82], [3.61, 0.705, 24.348], [7.374, 9.725, 20.498], [3.491, 9.386, 20.47], [7.56, 6.268, 20.979], [1.858, 8.544, 23.245], [8.859, 3.297, 23.265], [8.857, 4.671, 24.734], [1.86, 1.857, 24.785], [8.858, 0.824, 18.02], [5.359, 8.543, 23.245], [0.096, 1.41, 20.821], [0.328, 7.247, 20.594], [5.181, 0.267, 18.044], [3.563, 5.475, 20.798], [3.743, 3.941, 17.191], [3.155, 2.363, 19.889], [7.108, 5.963, 24.359], [3.608, 5.964, 24.359], [5.349, 8.849, 21.189], [8.858, 7.112, 24.78], [5.357, 9.918, 24.712], [4.924, 8.966, 18.784], [1.856, 4.671, 24.734], [5.36, 3.295, 23.266], [5.662, 8.564, 15.34], [0.305, 4.636, 18.066], [4.632, 6.286, 14.362], [0.108, 5.963, 24.358], [3.378, 4.391, 19.15], [3.606, 4.703, 22.78], [0.109, 0.707, 24.348], [2.689, 5.697, 16.931], [7.904, 2.542, 18.44], [7.147, 10.304, 18.36], [0.107, 4.705, 22.778], [5.358, 4.672, 24.733], [7.109, 4.705, 22.779], [4.418, 1.146, 13.644], [0.109, 2.182, 22.969], [8.861, 9.916, 24.713], [1.857, 7.113, 24.778], [2.47, 2.383, 17.843], [3.609, 7.427, 22.963], [0.108, 7.426, 22.961], [8.859, 8.542, 23.245], [8.15, 5.018, 17.568], [5.017, 2.437, 18.318], [1.86, 3.296, 23.265], [8.86, 1.855, 24.787], [7.108, 7.426, 22.962], [7.11, 2.181, 22.97], [5.126, 0.526, 16.089], [9.749, 9.165, 15.423], [9.231, 3.933, 19.231], [5.361, 1.856, 24.787], [1.86, 9.918, 24.713], [3.036, 9.435, 14.842], [1.782, 0.686, 19.852], [3.604, 9.952, 22.76], [6.118, 7.572, 13.687], [7.952, 7.986, 13.665], [1.716, 8.694, 21.157], [1.168, 0.851, 15.866], [1.523, 0.688, 17.596], [5.583, 6.576, 18.066], [9.891, 0.426, 14.469], [2.544, 2.994, 12.788], [10.358, 6.427, 15.735], [6.782, 5.844, 16.879], [9.234, 2.956, 21.036], [0.942, 6.125, 17.3], [0.175, 1.943, 13.584], [2.734, 5.694, 12.494], [2.965, 10.172, 17.648], [1.69, 5.959, 21.033], [5.618, 4.467, 16.591], [7.931, 7.579, 16.926], [4.616, 10.001, 14.63], [7.014, 7.767, 19.687], [8.885, 7.579, 15.361], [3.826, 4.819, 13.731], [5.241, 9.137, 13.02], [3.298, 3.854, 15.179], [8.865, 8.167, 21.217], [0.711, 7.404, 18.616], [3.654, 7.337, 19.838], [4.24, 0.667, 19.898], [0.093, 10.148, 17.941], [10.389, 2.097, 18.827]]}, "run_times": ["melt and quench of 2 cells with the learned potential PET-MAD, 64 runs (174 atoms): 2,181 to 5,642 s each on 4 vCPUs (AMD EPYC, Intel Xeon).", "r²SCAN relaxation, 128 runs (174 atoms): 111 to 949 s each on 16 vCPUs (AMD EPYC, Intel Xeon).", "HSE06 single point, 4 runs (174 atoms): 442 to 530 s each on 16 vCPUs (AMD EPYC)."]}